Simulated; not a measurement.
{"formula": "Li2RhCl6", "space_group": "P2_1/c", "property": "magnetic ground state among collinear orders", "method": {"name": "r²SCAN", "program": "dft", "known_error": "On insulators without a U in our tests, it told rightly whether a magnet has a net moment or is an antiferromagnet in 124 of 135, missed measured ordered moments by 0.4 μB on average, and gave an order to 9 of 22 that really have none. Its competing phases and elements may have used any of our builds. Put on one zero, their energies agreed within 0.13 meV per atom in nine of ten, but about one magnetic run in fifty ended in another state."}, "notes": ["The moments are spins alone, and a site's is that within a sphere whose radius is about 0.4 of its atom's shortest bond. That holds only a third to three quarters of a 4d or 5d ion's spin.", "A label such as Cl1 counts that element's sites, in the structure's order."], "caution": "Some of these results are doubtful; see the notes after them.", "values": {"magnetic_order": "antiferromagnetic", "kind_of_order_is_decided_in_this_method": false, "net_moment_μB_per_formula_unit": 0.0, "site_moments_μB": {"Rh": [0.52, -0.52], "Cl1": [0.1, -0.1]}, "list_of_orders": [{"order": "the ground state's order (spins opposed in all of the Rh–Rh pairs at 6.18 Å, none at 6.53 Å, all at 6.61 Å and none at 6.64 Å)", "energy_meV_per_magnetic_atom": -2.8}, {"order": "spins opposed in none of the Rh–Rh pairs at 6.18 Å, all at 6.53 Å, all at 6.61 Å and none at 6.64 Å", "energy_meV_per_magnetic_atom": -0.1}, {"order": "parallel spins", "energy_meV_per_magnetic_atom": 0}, {"order": "spins opposed in none of the Rh–Rh pairs at 6.18 Å, half at 6.53 Å, half at 6.61 Å and none at 6.64 Å", "energy_meV_per_magnetic_atom": 0.1}]}, "structure": {"cell": {"a": 6.183, "b": 6.636, "c": 11.254, "beta": 122.32}, "sites": [["Li", "4e", 0.3498, 0.1383, 0.8436], ["Rh", "2a", 0, 0, 0], ["Cl", "4e", 0.0946, 0.2061, 0.4299], ["Cl", "4e", 0.2423, 0.6788, 0.4301], ["Cl", "4e", 0.3676, 0.0395, 0.2242]], "relaxed_in": "r²SCAN", "starting_structure": "a calculated one from the Alexandria database"}, "ground_state": {"method": "r²SCAN", "program": "dft", "energy_above_hull_meV_per_atom": 50}, "notes_on_the_results": {"notes": ["A second start reached a lower form with another magnetic state, so the kind of order isn't decided.", "By their coarse meshes of k-points, the list's energies can be several meV off.", "The crystal's relaxation moved far from the starting structure.", "Started from a learned potential's guess instead, DFT relaxes the crystal into another form, with space group Pnnm and 20.98 Å³ per atom, which is 11 meV per atom lower, and which the energy above the hull doesn't count. That form is ferromagnetic, with moments of up to 0.55 μB within atomic spheres.", "Spins are opposed in all of the Rh–Rh pairs at 6.18 Å and in none at 6.53 Å. The spins form alternating (100) layers, 5.2 Å apart. With its spins parallel, the net moment is 1.00 μB per formula unit, which counts the spin outside the spheres too.", "This is the lowest state found from 14 collinear starts. The list's distances and energies, per Rh, are from rougher runs with fewer k-points, on the structure relaxed from parallel spins. With the full k-points, and relaxed only where that promised a gain, this state lies 2.8 meV per Rh below parallel spins. Relaxing this order promised next to no gain, so its structure is the one to which the parallel start relaxed. The list leaves out further states, from +0.5 up.", "Without a U, the gap in r²SCAN of a compound with moments on an open d shell can be several times too narrow.", "The ground state leaves out spin–orbit coupling, which is strong on Rh, and can change or remove the moments, and with them the order and any gap."]}}